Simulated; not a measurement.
{"formula": "CrTi3Sn2(PO4)6", "space_group": "R3", "property": "orbital make-up of the electronic states", "method": {"name": "r²SCAN+U (U = 1 eV on Cr and 1.4 eV on Ti), with Löwdin's projections of the states", "program": "our DFT code", "known_error": "In our tests on eleven compounds of Cr to Ni, VASP's U, which acts on other orbitals than our DFT code's, gave the d states 1 to 9 points more of the valence edge, in one made the lowest empty state another band's, and moved the d states' centre up by up to 0.4 eV and the anion's p down by up to 0.6 in the five where those were compared, while another choice of orbitals often changes a share by 10 to 60% of itself."}, "notes": ["Our DFT code projects the states on free atoms' orbitals, made orthogonal by Löwdin's method, and our own script averages over energy, so counts and shares are approximate.", "A shell's centre is the mean energy of the middle 80% of its filled states, over all its element's atoms, and its marks are the means around their 10% and 90% points. Its count includes its share of the bonds, so a formally empty shell has one too.", "What a shell has below the lowest energy that is counted, as in the 2s bands of N, O and F, is left out, so its count can be short.", "Energies are from the valence-band top, and states are counted down to −12 eV, or −17 for Sn 5s. A shell may have gaps between its marks, so its centre is a mean and needn't be a level. Weight in a distant band can pull a mark far out, and the centre too.", "The U lowers the filled states of the shell that it acts on and raises the empty ones, so these figures depend on its size.", "The shares of the highest filled and the lowest empty state are means over any states that are degenerate with them. Those within 0.3 eV can differ, since a flatter band nearby can outweigh that state.", "The rest of the states lies in shells that aren't named, such as most elements' outer s, or in no orbital, as between the atoms. Most metals' empty p shells aren't projected on, so their neighbours' counts and shares take in part of that weight.", "These states are calculated without spin–orbit coupling, which would split Sn 5p.", "The remaining notes are on the crystal's structure and ground state.", "In our tests on oxides, the gap in r²SCAN with a U missed measured ones by 0.5 eV on average, and was about as often too wide as too narrow.", "r²SCAN+U can choose the wrong magnetic order, or give one to a crystal that really has none."], "caution": "The crystal's structure or ground state is in some doubt; see the notes after the results.", "values": {"filled_shells": {"Cr 3d": {"electrons_per_atom": 4.0, "centre_eV": -4.31, "lower_mark_eV": -8.2, "upper_mark_eV": -2.3}, "Ti 3d": {"electrons_per_atom": 1.9, "centre_eV": -5.83, "lower_mark_eV": -9.6, "upper_mark_eV": -0.7}, "Sn 5s": {"electrons_per_atom": 1.8, "centre_eV": -5.46, "lower_mark_eV": -10.1, "upper_mark_eV": -2.6}, "Sn 5p": {"electrons_per_atom": 0.9, "centre_eV": -5.58, "lower_mark_eV": -9.4, "upper_mark_eV": -2.7}, "P 3p": {"electrons_per_atom": 1.0, "centre_eV": -7.86, "lower_mark_eV": -9.1, "upper_mark_eV": -5.0}, "O 2p": {"electrons_per_atom": 5.0, "centre_eV": -5.66, "lower_mark_eV": -9.2, "upper_mark_eV": -3.2}}, "shares_within_0.3_eV_of_the_valence_band_top_percent": {"Ti 3d": 82, "O 2p": 13, "P 3p": 2, "the rest": 2}, "shares_within_0.3_eV_of_the_conduction_band_bottom_percent": {"Ti 3d": 80, "O 2p": 12, "P 3p": 2, "Sn 5p": 1, "Cr 3d": 1, "the rest": 4}, "shares_of_the_highest_filled_state_percent": {"Ti 3d": 81, "O 2p": 14, "P 3p": 2, "the rest": 2}, "shares_of_the_lowest_empty_state_percent": {"Ti 3d": 81, "O 2p": 13, "Sn 5p": 1, "P 3p": 1, "the rest": 3}, "other_spins_edge_below_the_valence_band_top_eV": 2.54, "other_spins_edge_above_the_conduction_band_bottom_eV": 0.26, "top_and_bottom_have_opposite_spins": false}, "structure": {"cell": {"a": 8.419, "c": 22.997}, "sites": [["Cr", "3a", 0, 0, 0.006], ["Ti", "3a", 0, 0, 0.2047], ["Ti", "3a", 0, 0, 0.5061], ["Ti", "3a", 0, 0, 0.7056], ["Sn", "3a", 0, 0, 0.3692], ["Sn", "3a", 0, 0, 0.8726], ["P", "9b", 0.0003, 0.7096, 0.6035], ["P", "9b", 0.0073, 0.2851, 0.101], ["O", "9b", 0.0249, 0.8243, 0.5479], ["O", "9b", 0.0773, 0.2207, 0.05], ["O", "9b", 0.0603, 0.2181, 0.7571], ["O", "9b", -0.0153, 0.8075, 0.2569], ["O", "9b", 0.1654, 0.7222, 0.3227], ["O", "9b", 0.1455, 0.4777, 0.8249], ["O", "9b", 0.1579, 0.4914, 0.1097], ["O", "9b", 0.1921, 0.7262, 0.6117]], "relaxed_in": "r²SCAN+U (U = 1 eV on Cr and 1.4 eV on Ti)", "starting_structure": "a calculated one from the Materials Project"}, "ground_state": {"method": "r²SCAN+U", "program": "our DFT code", "energy_above_hull_meV_per_atom": 7, "magnetic_order": "ferromagnetic", "kind_of_order_is_decided_in_this_method": false}, "notes_on_the_results": {"notes": ["The remaining notes are on the crystal's structure and ground state.", "The crystal's relaxation moved far from the starting structure.", "Started from a learned potential's guess instead, DFT relaxes the crystal into another form, with space group R3 and 13.20 Å³ per atom, which is 5 meV per atom lower.", "Another structure of this formula, one from the Materials Project in space group R3 too but with its atoms arranged differently, lies 5 meV per atom below the crystal.", "The magnetic order is undecided, since the lowest states are too close to rank with confidence.", "The electrons with a U may settle in several states, and this is the lowest that a search found in this cell."]}, "run_times": {"this_property": ["Our DFT code, r²SCAN+U single point with density of states (36 atoms, 5×5×5 k-mesh, 8×8×8 k-mesh for the density of states, spin-polarised): 5.1 min on 16 vCPUs (AMD EPYC)."]}}